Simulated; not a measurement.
{"formula": "CeHgV2O8", "space_group": "I-4m2", "property": "effective masses", "method": {"name": "r²SCAN without spin–orbit coupling or phonons, as the bare bands' conductivity masses, averaged over each edge's carriers at 300 K", "program": "The DFT code and BoltzTraP2 26.3.1"}, "notes": ["A carrier's mass is the harmonic mean over directions.", "The distance to the next band is the least at one k-point, among the states within 0.1 eV of the edge.", "Spin–orbit coupling on its heavy atoms can change the masses markedly.", "Values are capped at 50 mₑ. A heavier mass is only rough, and the interpolation's noise can make it far too light.", "Coordinates of k are in the reciprocal axes of the conventional cell.", "The remaining notes are on the crystal's structure and ground state.", "The gap in r²SCAN is typically 20 to 30% too narrow, by our tests.", "With spin–orbit coupling a gap in r²SCAN is usually too narrow, so it needn't be nearer the real one than the gap without."], "caution": "Some of these results are doubtful; see the notes after them.", "structure": {"cell": {"a": 7.157, "c": 6.439}, "sites": [["Ce", "2a", 0, 0, 0], ["Hg", "2c", 0, 0.5, 0.25], ["V", "2b", 0, 0, 0.5], ["V", "2d", 0, 0.5, 0.75], ["O", "8i", 0.1804, 0, 0.675], ["O", "8i", 0.3078, 0, 0.0926]], "relaxed_in": "r²SCAN", "starting_structure": "a calculated one, made by putting other elements into a structure from the Materials Project or the Crystallography Open Database and relaxing it with the learned potential PET-OMat"}, "values": {"electron_mass_mₑ": 44, "electron_masses_by_direction_mₑ": {"in the ab plane": "over 50", "along c": 21}, "electron_density_of_states_mass_mₑ": 46, "effective_density_of_conduction_states_at_300_K_per_cm3": 7.9e+21, "conduction_bottom_at": "zone-boundary point k = (0.5, 0.5, 0.5)", "distance_to_the_next_conduction_band_eV": 0.0, "hole_mass_mₑ": 6.5, "hole_masses_by_direction_mₑ": {"in the ab plane": 5.7, "along c": 9.3}, "hole_density_of_states_mass_mₑ": 16, "effective_density_of_valence_states_at_300_K_per_cm3": 1.6e+21, "valence_top_at": "near k = (0.24, 0.24, 0.23)", "distance_to_the_next_valence_band_eV": 0.03}, "ground_state": {"method": "r²SCAN", "program": "dft", "energy_above_hull_meV_per_atom": 2, "magnetic_order": "none"}, "notes_on_the_results": {"notes": ["Electrons, whose edge lies at the zone-boundary point k = (0.5, 0.5, 0.5): 94 mₑ in the ab plane and 21.1 along c, with a harmonic mean of 43.7. Their density-of-states mass, with all bands and valleys, is 46.3 mₑ. At the edge's own wavevector, the next band lies 0.05 eV higher. Among the states within 0.1 eV of the edge, that vertical distance falls to zero.", "HSE06 puts the conduction bottom at Γ, so the electrons' masses may differ from these.", "The conduction band may be cerium's 4f, which r²SCAN misplaces."], "on_the_method": {"known_error": "We have no test on bands as narrow as its electrons' and holes', whose masses depend strongly on the functional, and whose real carriers often hop as small polarons."}}, "run_times": {"this_property": ["r²SCAN single point with band energies, 3 runs (12 atoms, 4×4×4 k-mesh): from 8 s (bands at 2 k-points) to 18 s (bands at 40 k-points) on 4 vCPUs, summing to 39 s.", "r²SCAN single point with band energies, 3 runs (12 atoms, 4×4×4 k-mesh): from 22 s (bands at 320 k-points) to 44 s (bands at 236 k-points) on 16 vCPUs, summing to 92 s.", "BoltzTraP2, band interpolation and Boltzmann transport (12 atoms, 12 bands, 268 irreducible k-points): 9 s on 4 vCPUs (Intel Xeon).", "Together these used 28 vCPU-minutes."]}}